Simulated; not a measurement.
{"formula": "Ca3Zn3Te2O12", "space_group": "Ia-3d", "property": "point defect", "of": {"defect": "Li on Ca's site"}, "method": {"name": "r²SCAN supercell at one k-point, searched from several starting structures in PBEsol, corrected for its size, and set against HSE06's band edges", "program": "VASP 6.6.1, with our DFT code for the band edges and the permittivity, and pydefect 0.10.1 for the correction", "known_error": "Twenty-four acceptors' levels were 0.26 eV from measured ones on average, and mostly too deep, and localised holes were up to 0.8 eV too deep; formation energies were 0.5 eV off for Schottky and Frenkel pairs, nearly all in halides, and a like calculation of neutral oxygen vacancies was 0.8 eV off."}, "notes": ["Charges from +1 to −1 were calculated, in a supercell of 80 atoms whose images lie 10.9 Å apart. There, at one mean-value k-point, away from Γ, VASP relaxed ten defect structures with PBEsol, and then, with r²SCAN, the best at each charge that the defect held. A relaxation stops, often at its first step in the second functional, once it is predicted to gain under 4 meV more in the first or 8 meV in the second, and that gain is counted. One that runs out of steps may have up to 50 meV left. The size correction (after Kumagai and Oba) uses a static permittivity of 10.1.", "The remaining notes are on the crystal's structure and ground state.", "The gap in r²SCAN is typically 20 to 30% too narrow, by our tests."], "caution": "Some of these results are doubtful; see the notes after them.", "structure": {"cell": {"a": 12.575}, "sites": [["Ca", "24c", 0.125, 0, 0.25], ["Zn", "24d", 0.375, 0, 0.25], ["Te", "16a", 0, 0, 0], ["O", "96h", 0.0268, 0.0499, 0.6429]], "relaxed_in": "r²SCAN", "starting_structure": "a measured one from the Crystallography Open Database"}, "values": {"host_band_gap_eV": 4.23, "stable_charges": [0, -1], "further_charges_may_be_stable": true, "transition_levels": [{"charges": "0/-1", "above_valence_band_eV": 1.26, "below_conduction_band_eV": 2.97, "kind": "hole localised at the defect"}], "formation_energy_with_fermi_level_at_valence_band_top_eV": {"+1": 2.61, "0": 2.07, "-1": 3.34}, "formation_energy_with_fermi_level_in_mid_gap_eV": 1.22, "growth_for_these_energies": {"favours_the_defect": "most", "chemical_potentials_from_elements_at_0_K_eV": {"Li": -3.11, "Ca": -6.54}, "in_equilibrium_with": ["O₂ gas at 1000 K and 1 bar", "solid Zn₃TeO₆ (structure by analogy)", "solid Li₂TeO₄ from the Materials Project", "solid Li₄TeO₅ from the Materials Project"]}, "unpaired_electrons": {"0": 1, "-1": 0}, "capture_of_a_carrier": {"charge_before": 0, "captures": "electron", "zero_phonon_line_eV": 2.97, "relaxation_energy_eV": 1.1, "mean_phonon_energy_meV": 55, "huang_rhys_factor": 20.1, "classical_barrier_to_nonradiative_capture_eV": 0.8, "emission_peak_if_radiative_eV": 1.87, "emission_width_at_300_K_eV": 0.65}}, "ground_state": {"method": "r²SCAN", "program": "our DFT code", "energy_above_hull_meV_per_atom": 0, "magnetic_order": "none"}, "notes_on_the_results": {"notes": ["Aligned by the mean electrostatic potential, HSE06's valence-band top lies 0.88 eV below r²SCAN's, and its conduction-band bottom 0.35 eV above r²SCAN's, whose gap is 3.00 eV with the supercell's settings. These values leave out spin–orbit coupling, which hardly changes the ground state's gap. Unless it is said below, a deep level stays put while those edges move, so its depth changes by that edge's shift.", "At the level (0/−1) the hole is localised on a single O (one with 1 Ca, 1 Te and 1 Zn neighbours). Its energy is taken from the orbital that it empties, in the distorted cell with that orbital filled, since r²SCAN would spread it out, and moves with the valence-band top from r²SCAN to HSE06. It isn't known whether the defect can turn positive, since no starting structure put a second hole into the first one's distortion.", "At a charge of −1, it has 4 O at 2.11 to 2.36 Å, where Ca had 8 O at 2.42 to 2.55 Å (of which 4 O are now 2.87 to 3.09 Å away), and lies 0.6 Å off the site. At a charge of 0 the defect has the localised hole. 72% of its orbital is on one O, with 15% in all on two more O nearby. The first O's bond to Te, of 1.90 Å, lengthens by 0.11 Å, its bond to Zn, of 1.91 Å, lengthens by 0.06 Å, and its bond to Ca, of 2.45 Å, lengthens by 0.17 Å.", "At a charge of +1 it or the atoms near it can rearrange, but the best such structure that was found misses being stable by 0.54 eV where it comes nearest: it has 7 O at 2.12 to 2.72 Å, where Ca had 8 O at 2.42 to 2.55 Å (of which 1 O is now 2.63 Å away), and lies 0.5 Å off the site.", "At a charge of 0 the defect can capture an electron from the conduction-band bottom, which frees 2.97 eV. The atoms then move, by 2.4 amu^½ Å in mass-weighted distance, and give 1.10 eV to phonons, so the emission peaks at 1.87 eV. Of that relaxation, 0.34 eV is the correction for the cell's size, mostly for the ions' polarisation beyond it. The motion and its forces are only those within the cell. By the forces that set off that motion, the phonons' mean energy is 55 meV, and so the Huang–Rhys factor is 20. That makes the band 0.58 eV wide at half its height in the cold, and 0.65 eV at 300 K. The two states' parabolas cross 0.80 eV up, which is the classical barrier to capture without light. Any error in HSE06's gap passes into these energies. Stiff modes rule the phonons' mean energy, so the Huang–Rhys factor is a lower bound. In our tests in GaN, this method's emission peaks were 0.15 to 0.9 eV too low.", "By this method a hole also traps itself in the perfect crystal, by 0.45 eV, so no more than the rest of its depth binds it to the defect.", "O₂ is taken as no richer than at 1000 K and 1 bar, and all else is at 0 K. With the Fermi level less than 0.89 eV below the conduction-band bottom its energy is below zero, so it would form until it had pushed the Fermi level back.", "Only the nearest neighbours are listed, so longer bonds may be left out. HSE06 often makes so wide a gap too narrow, by a few tenths of an eV or, in the widest, by over 2 eV, so levels may lie further from one edge or both than is given, and one just inside the true gap may be missed. The edges' error also passes into the formation energies of charged states, and of those with a shallow or localised carrier."]}, "run_times": {"this_property": ["Our DFT code, r²SCAN single point (80 atoms, 3×3×3 k-mesh): 11 s on 16 vCPUs (AMD EPYC).", "Our DFT code, HSE06 single point (80 atoms, 2×2×2 k-mesh): 2.8 min on 32 vCPUs (AMD EPYC).", "Our DFT code, r²SCAN single point with band energies (80 atoms, 3×3×3 k-mesh, bands at 4 k-points): 17 s on 16 vCPUs (AMD EPYC).", "Our DFT code, r²SCAN DFPT Γ-point phonons, permittivity and Born charges with their ground state (80 atoms, 3×3×3 k-mesh, further k-points of its own for the field's response): 24 min on 16 vCPUs (Intel Xeon).", "pydefect, finite-size charge corrections, 20 runs: 2 s each on 4 vCPUs, summing to 40 s.", "Its runs, timed or not, include those on the perfect crystal, and any on an element, but not those behind its hull of competing phases."]}}